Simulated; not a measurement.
{"formula": "Ag2Au3In2", "space_group": "C2/m", "property": "optical response and colour of a metal", "method": {"name": "r²SCAN", "program": "dft", "known_error": "In our tests on 21 metals, its reflectance near 633 nm missed the measured one by 4 percentage points in the median, but by 19 to 28 in copper, TiN and AuAl₂, and in an earlier test by 38 in VN."}, "notes": ["The spectrum is that of independent particles, without local fields or spin–orbit coupling. The free electrons' damping isn't calculated, but taken as 0.1 eV. The transitions between bands are smeared by 0.1 eV, and their lifetimes, which would smooth peaks and dips, are left out.", "A reflectance is a flat surface's at normal incidence, and the colour is that of its mirror reflection in daylight. They and ε are means over polarisations. The film is free-standing and has that mean ε, and the sunlight is AM1.5G. The sphere is far smaller than the wavelength, and a value for a range is a mean over photon energy.", "r²SCAN puts the filled d bands of Ag and Au too high, so any transitions from them begin too low, in a true metal by some tenths of an eV.", "The lowest plasmon is taken as the first energy at which ε₁ rises through zero with an ε₂ under 2, or under 5 if that zero is sharp."], "values": {"unscreened_plasma_energy_of_free_electrons_eV": 6.77, "least_unscreened_plasma_energy_over_polarisations_eV": 6.32, "polarisation_of_plasmon_and_onset": "in the direction in which the crystal conducts best", "lowest_plasmon_eV": null, "interband_onset_eV": null, "reflectance_percent": {"450 nm": 76, "550 nm": 82, "633 nm": 81, "650 nm": 80}, "permittivity_at_633_nm": {"ε1": -24, "ε2": 17}, "interband_ε2": {"0.5 eV": 91, "0.75 eV": 56, "1 eV": 54, "1.25 eV": 41, "1.5 eV": 29, "2 eV": 15, "3 eV": 4.9, "5 eV": 4.0}, "plasmonic_quality_−ε1/ε2_at_633_nm": 1.4, "colour_CIELAB": {"L*": 92, "a*": -2, "b*": 4, "C*": 4}, "sunlight_absorbed_by_an_opaque_piece_percent": 20, "daylight_through_a_10_nm_film_percent": 25, "width_of_hyperbolic_range_eV": 0.0, "absorption_of_a_small_sphere_in_water_um2_per_um3": {"400 to 700 nm": 15, "700 to 1350 nm": 2.3}, "mean_interband_ε2_from_800_to_2500_nm": 51}, "structure": {"cell": {"a": 12.919, "b": 3.254, "c": 7.148, "beta": 114.52}, "sites": [["Ag", "4i", 0.3877, 0, 0.2126], ["Au", "2a", 0, 0, 0], ["Au", "4i", 0.092, 0, 0.4379], ["In", "4i", 0.3033, 0, 0.7669]], "relaxed_in": "r²SCAN", "starting_structure": "a calculated one from the Alexandria database"}, "ground_state": {"method": "r²SCAN", "program": "dft", "energy_above_hull_meV_per_atom": 75, "magnetic_order": "none"}, "notes_on_the_results": {"notes": ["The free electrons' plasma energy is 6.77 eV (7.5 nearly perpendicular to the bc plane, 6.5 along b and 6.3 at 5° from c). The plasmon is given for light polarised in the direction in which the crystal conducts best. That polarisation's ε₁ first rises through zero at 8.29 eV, but with an ε₂ of 2.4 that is too damped to count as a plasmon. With such a loss a zero counts only if its width is under a fifth of its energy, and this one's width is more than that energy. That polarisation has no plasmon up to 22 eV.", "For light polarised in the direction in which the crystal conducts best, the ε₂ of the transitions between bands is already over 1 at 0.3 eV, the lowest energy that is looked at, so no onset is given.", "The absorption of a small sphere of it in water has no strong, clear peak between 0.5 and 5 eV, but rises to 105 μm² per μm³ by 5 eV. The sphere's plasmon needs ε₁ near −3.5 and a small ε₂."]}, "run_times": {"this_property": ["r²SCAN single point with independent-particle optics (7 atoms, 450 k-points, 102 bands, k·p interpolation between the k-points): 2.4 min on 4 vCPUs (Intel Xeon)."]}}